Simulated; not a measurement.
{"formula": "C8H8BrNO4S", "space_group": "P-1", "property": "effective masses", "method": {"name": "r²SCAN+rVV10 without spin–orbit coupling or phonons, as the bare bands' conductivity masses, averaged over each edge's carriers at 300 K", "program": "The DFT code and BoltzTraP2 26.3.1"}, "notes": ["A carrier's mass is the harmonic mean over directions.", "The distance to the next band is the least at one k-point, among the states within 0.1 eV of the edge.", "Coordinates of k are in the reciprocal axes of the conventional cell.", "The remaining notes are on the crystal's structure and ground state.", "In a crystal of molecules, the gap in r²SCAN+rVV10 was typically 35 to 45% narrower than by G₀W₀ in our tests."], "structure": {"cell": {"a": 4.926, "b": 7.909, "c": 12.54, "alpha": 81.66, "beta": 90.53, "gamma": 82.41}, "sites": [["C", "2i", 0.0646, 0.1935, 0.2529], ["C", "2i", 0.0959, 0.0948, 0.6299], ["C", "2i", 0.1257, 0.886, 0.3033], ["C", "2i", 0.1219, 0.1991, 0.9237], ["C", "2i", 0.1563, 0.7884, 0.6793], ["C", "2i", 0.2059, 0.0326, 0.2436], ["C", "2i", 0.238, 0.9341, 0.6202], ["C", "2i", 0.2362, 0.3509, 0.8614], ["H", "2i", 0.1792, 0.5715, 0.9413], ["H", "2i", 0.2314, 0.7591, 0.2969], ["H", "2i", 0.203, 0.9523, 0.9612], ["H", "2i", 0.2212, 0.3394, 0.7757], ["H", "2i", 0.2669, 0.6624, 0.6733], ["H", "2i", 0.3763, 0.0214, 0.19], ["H", "2i", 0.4108, 0.9212, 0.568], ["H", "2i", 0.4539, 0.3395, 0.8825], ["O", "2i", 0.0953, 0.788, 0.0285], ["O", "2i", 0.2496, 0.4877, 0.2565], ["O", "2i", 0.2781, 0.0538, 0.9188], ["O", "2i", 0.3652, 0.3253, 0.1035], ["N", "2i", 0.1033, 0.5154, 0.8817], ["S", "2i", 0.17, 0.3811, 0.1806], ["Br", "2i", 0.2087, 0.2951, 0.55]], "relaxed_in": "r²SCAN+rVV10", "starting_structure": "a measured one from the Crystallography Open Database"}, "values": {"electron_mass_mₑ": 5.0, "electron_masses_by_direction_mₑ": {"at 4° from [101]": 3.0, "at 23° from a": 5.0, "at 5° from the normal to the ac plane": 14}, "electron_density_of_states_mass_mₑ": 4.8, "effective_density_of_conduction_states_at_300_K_per_cm3": 2.6e+20, "conduction_bottom_at": "zone-boundary point k = (0, 0, 0.5)", "distance_to_the_next_conduction_band_eV": 0.02, "hole_mass_mₑ": 8.2, "hole_masses_by_direction_mₑ": {"at 7° from [01−1]": 3.6, "at 18° from [111]": 19, "at 26° from the normal to the bc plane": 34}, "hole_density_of_states_mass_mₑ": 10, "effective_density_of_valence_states_at_300_K_per_cm3": 8.4e+20, "valence_top_at": "zone-boundary point k = (0.5, 0.5, 0.5)", "distance_to_the_next_valence_band_eV": 0.09}, "ground_state": {"method": "r²SCAN+rVV10", "program": "dft", "energy_above_hull_meV_per_atom": 256, "magnetic_order": "none"}, "notes_on_the_results": {"notes": ["The remaining notes are on the crystal's structure and ground state.", "Its volume ends 7% smaller than in the measured structure from which it began. The calculation leaves out thermal and zero-point expansion."], "on_the_method": {"known_error": "We have no test on crystals of molecules or on bands as narrow as its electrons' and holes', whose masses depend strongly on the functional, and whose real carriers often hop as small polarons."}}, "run_times": {"this_property": ["r²SCAN+rVV10 single point with band energies, 6 runs (46 atoms, 24 k-points): from 6 s (bands at 1 k-point) to 44 s (bands at 320 k-points) on 16 vCPUs (AMD EPYC), summing to 2.4 min.", "BoltzTraP2, band interpolation and Boltzmann transport (46 atoms, 7 bands, 594 irreducible k-points): 7 s on 4 vCPUs (AMD EPYC).", "Together these used 39 vCPU-minutes."]}}